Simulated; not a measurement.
{"title": "Selective deposition: binding and first reactions of RuO₄ [ruthenium tetroxide] on amorphous SiO₂ with 4.1 F per nm²", "notation": "A star marks what is bound to the surface.", "series": [{"series": "Selective deposition: RuO₄ [ruthenium tetroxide] on each surface", "what_changes": "the surface"}, {"series": "Selective deposition: each precursor on amorphous SiO₂ with 4.1 F per nm²", "what_changes": "the precursor"}], "method": {"slab": "The slab was cut from a glass that the learned potential PET-MAD-S 1.6 quenched from the melt, and that r²SCAN+rVV10 relaxed to zero stress. Its lower part is held, and the cut bonds there are capped with H or OH. That potential chose which silanols to condense, and annealed the top, and r²SCAN+rVV10 then chose among several forms. F took the place of every silanol's OH, and one Si bears two. For this record DFT relaxed all but the 34 held atoms of the slab's 95 (Si₂₉H₆O₅₄F₆), in a periodic cell of 12.05 by 12.04 Å at 91° (1.45 nm²) that is 27.5 Å high.", "dft": "Plane-wave PAW DFT, with a cutoff of 570 eV (around which the plane waves fade out), the Γ point alone, Gaussian smearing of 0.01 eV and a dipole correction. Each gas is one molecule in a box, at the same cutoff. Structures were converged on r²SCAN+rVV10's own forces, to 0.03 eV/Å unless a doubt says otherwise, by our optimiser, in which a learned potential only chooses the next point. Each energy is then a single point with a search for lower electronic states, magnetic ones included. The values in HSE06-D3(BJ), optB88-vdW, rev-vdW-DF2 and ωB97M-V are such single points on r²SCAN+rVV10's structures, and not those methods' own minima or saddles.", "search_for_poses": "Poses of the whole molecule were proposed by the learned potential PET-MAD-S 1.6.0 and another learned potential, from 208 starts and by brief heating. DFT relaxed 6 of the lowest. The bound state is the lowest that stayed whole, of those and of the reactions' own starts, and a lower one may exist.", "search_for_reactions": "The sorts of reaction were chosen by rule, from the molecule's groups and the face's sites. Each was searched with the potential PET-MAD (PET-MAD-S 1.6, learned from r²SCAN without spin), with D3(BJ) added, from many docked starts at a few sites of each kind and from the lowest poses, by climbing from half-made bonds and by driving them. A second search with a learned potential proposed further paths. DFT followed the likeliest paths of the likeliest sorts, going by their tops and by how firmly their products are held. A product is its own path's, and a lower one may lie at another site. A saddle has a negative curvature in DFT, and was followed down on both sides. No barrier was searched for between the gas, the bound state and a path's own start. A lower path, or another reaction altogether, may exist.", "warnings": "The optimiser's points go through the program's interface for dynamics, which can warn of a trajectory's energy whenever the search jumps to an unrelated structure. A real change of electronic state at a given structure shows against its single point, and is then listed as a doubt.", "states": "All of these are r²SCAN+rVV10's, unless a key names another method. An atom's number is its place in the cell, and a bonded neighbour is any atom within about 1.3 times the sum of the covalent radii, which at a saddle can be a mere contact. Energies count from the surface before the step, with any arriving gas far away. An imaginary wavenumber is from DFT's curvature along a direction that the optimiser's model gave, so its size is a lower limit. Atoms' moments are Hirshfeld's. A slab's gap and edges are those of the whole thin slab at its k-points, surface states and underside included, so they aren't the material's own. Where a molecule has no bound empty level, its LUMO is a state of its box. The dipole is the whole cell's, and is positive where its positive end is on top. Lists of vibrations hold the other atoms still, and so can give a smaller imaginary one. Positions are those of the molecule and the atoms that hold it, with the vacuum along +z."}, "known_errors": ["This method's transition states missed our check against measurements: r²SCAN+rVV10 put 18 of 19, mostly of small molecules on silicon and metals, lower against the gas than experiments do, and was off by 0.38 eV on average (76% of their mean size, or 3.7 decades in a rate at 250 °C), and rev-vdW-DF2 by 0.30 eV (59%). A second check judged r²SCAN+rVV10's mean errors by pass marks that we fixed beforehand. Its measurements are mostly of small molecules, and its desorptions mostly of weakly bound ones, near 200 K. The 55 free-energy barriers to desorption from metals were 22% off, mostly too high, which passes, but is no better than guessing one value for all (rev-vdW-DF2 was 30% off, mostly too low, and misses). Without Au and Ag r²SCAN+rVV10's error is 32%, which would miss. The 31 on bare oxides and graphite were 18% off, which passes (rev-vdW-DF2 was 29% off, and misses). The 20 prefactors of desorption were 1.5 decades off, mostly too high, which only just passes, but is no better than guessing one value for all. The 16 free-energy barriers to a first reaction on metals were 26% off, mostly too low, which misses (rev-vdW-DF2 was 26% off, mostly too low, and misses). The 14 free-energy barriers to a layer's decomposition on metals were 51% off, mostly too high, which misses, and is no better than guessing one value for all (rev-vdW-DF2 was 50% off, and misses). The worst was four times too high, in a perfect layer that left its fragments no free site, and 3 more layers gave no value. The 10 chances that a precursor reacts at a collision were 4.2 decades off, too high in 8, which misses, and is no better than guessing one value for all (rev-vdW-DF2 was 4.0 decades off, too high in 8, and misses). About half of those references are our estimates from the dose that saturates a face, whereas the calculation is for its best site. The 12 chances that H₂ or CH₄ reacts at a collision with a metal were 1.6 decades off, too high in 12, which passes (rev-vdW-DF2 was 1.0 decades off, too high in 10, and passes). The 43 full layers' densities were 27% off, which misses. On metals the outcome was right for 42 of 43 molecules that react on heating, and 18 of 27 that leave whole, which misses. Another 5 of its slowest cases hadn't ended. No rate was checked for a precursor of Mo, Ru or Hf, on a native oxide, or for any precursor on a layer.", "In r²SCAN+rVV10, 39 bound states moved by 0.02 eV on average (1% of the binding), and by 0.2 eV at most. The tops of 34 fastest reactions moved by 0.11 eV (11% of the barrier): four were lower by 0.1 to 0.5 eV, and three were higher, the worst by 0.8 and 1.2 eV. Once a slower reaction's top fell by 0.5 eV, which made it the fastest. Both searches share their potentials and their rules for sites, so they can miss the same path.", "Outside the rates, energies are electronic ones, extrapolated to no smearing, with no zero-point, thermal or entropy terms and no spin–orbit coupling. They hold for this slab and coverage, and the slab's size wasn't varied for this case.", "The face is one ideal slab, without steps, defects or impurities other than any that its description names, and it carries one such molecule in each cell.", "These are calculated steps on ideal slabs, and no forecast of whether or where a film grows, even where the methods agree. A rule that we built on such steps called 22 of 50 published cases of selective deposition rightly (44%), where always saying “no selectivity” gets 25.", "The fluorinated SiO₂ slab isn't in its lowest form. The values here count from the slab as it was prepared, unless they say otherwise."], "binding": {"value": {"quantity": "adsorption energy, which is negative where it binds. With its sign turned it's the barrier to desorption, if none lies in the way of adsorption", "eV": {"r²SCAN+rVV10": -0.51, "HSE06-D3(BJ)": -0.61, "optB88-vdW": -0.6, "rev-vdW-DF2": -0.4, "ωB97M-V": -0.5}, "agreement": "The slab's 5 methods with dispersion agree on the sign, and span 0.21 eV, or 41% of r²SCAN+rVV10's value."}, "relaxed_poses_above_the_lowest_in_r²SCAN+rVV10_eV": "0.00, 0.00, 0.00, 0.01, 0.01, 0.02. These are the relaxations' own energies, before any search for a lower magnetic state.", "held_by": "no bond or hydrogen bond, going by distances", "shortest_distances_Å": {"its Ru to the face's O": 3.3}, "states": {"the surface alone": {"bonded_neighbours_Å": {"O53": "Si41 1.63, Si52 1.64", "O56": "Si62 1.63, Si41 1.64"}, "bader_charges_e": {"O53": -1.68, "O56": -1.67}, "gap_eV": {"r²SCAN+rVV10": 6.5, "HSE06-D3(BJ)": 7.66}, "band_edges_from_the_vacuum_eV": {"r²SCAN+rVV10": {"highest_filled": -8.84, "lowest_empty": -2.34}, "HSE06-D3(BJ)": {"highest_filled": -9.82, "lowest_empty": -2.16}}, "dipole_e_Å": -0.89}, "the free molecule": {"bonded_neighbours_Å": {"Ru96": "O100 1.68, O97 1.68, O99 1.68, O98 1.68", "O100": "Ru96 1.68"}, "bader_charges_e": {"Ru96": 2.42, "O100": -0.61}, "homo_lumo_gap_eV": {"r²SCAN+rVV10": 3.5, "HSE06-D3(BJ)": 4.49}}, "the bound molecule": {"bonded_neighbours_Å": {"O53": "Si41 1.63, Si52 1.63", "O56": "Si62 1.64, Si41 1.65", "Ru96": "O97 1.68, O98 1.68, O100 1.68, O99 1.69", "O100": "Ru96 1.68"}, "bader_charges_e": {"O53": -1.67, "O56": -1.68, "Ru96": 2.43, "O100": -0.61, "sum over the atoms from the gas": -0.01}, "gap_eV": {"r²SCAN+rVV10": 2.89, "HSE06-D3(BJ)": 4.06}, "dipole_e_Å": -0.87}}, "vibrations": {"method": "r²SCAN+rVV10, harmonic, with imaginary wavenumbers written as negative", "moving_atoms": "O4Ru", "zero_point_energy_less_the_reactants_eV": 0.02, "wavenumbers_per_cm": [987, 979, 977, 961, 362, 361, 358, 338, 336, 87, 64, 47, 33, 24, 20]}, "positions_Å": "Si41 1.30 3.32 11.65; Si52 2.00 0.29 12.13; O53 1.96 1.93 12.17; O56 1.72 4.57 12.64; Si62 1.19 6.12 12.74; Ru96 3.15 3.21 15.29; O97 3.97 2.61 16.63; O98 2.79 4.84 15.53; O99 4.13 3.05 13.93; O100 1.73 2.34 15.06"}, "reactions": [{"sort": "scission of its Ru–O bond", "equation": "RuO₄ → RuO₄, which only trades O with the face, and is left with no bond to it", "reacting_bonds": {"where_the_path's_search_began": "with the molecule's Ru brought to an O atom bonded to two Si, and its O to a Si atom bonded to two F and two O, across the bond between those", "bonds_to_form": ["Ru96–O70", "O98–Si72"], "bonds_to_break": ["Ru96–O98", "O70–Si72"]}, "outcome": "Two saddles were found on the path.", "doubts": ["Some of these results are doubtful; see the notes after them."], "values": [{"quantity": "barrier, from the bound molecule to the highest saddle", "eV": {"r²SCAN+rVV10": 2.33, "HSE06-D3(BJ)": 2.67, "optB88-vdW": 2.37, "rev-vdW-DF2": 2.28, "ωB97M-V": 2.47}, "agreement": "The slab's 5 methods with dispersion span 0.39 eV, or 17% of r²SCAN+rVV10's value."}, {"quantity": "energy of the highest saddle, from the reactants apart", "eV": {"r²SCAN+rVV10": 1.81, "HSE06-D3(BJ)": 2.06, "optB88-vdW": 1.77, "rev-vdW-DF2": 1.88, "ωB97M-V": 1.97}, "agreement": "The slab's 5 methods with dispersion agree on the sign, and span 0.29 eV, or 16% of r²SCAN+rVV10's value."}, {"quantity": "reaction energy with all the products on the surface, from the reactants apart", "eV": {"r²SCAN+rVV10": -0.34, "HSE06-D3(BJ)": -0.37, "optB88-vdW": -0.37, "rev-vdW-DF2": -0.23, "ωB97M-V": -0.31}, "agreement": "The slab's 5 methods with dispersion agree on the sign, and span 0.14 eV, or 41% of r²SCAN+rVV10's value."}], "notes": ["HSE06-D3(BJ)'s values are less sure, since the program warned of saddle 1 and saddle 2 (dispersion reference change).", "In ωB97M-V the atoms' moments differ much from r²SCAN+rVV10's in saddle 2."], "states": [{"state": "the path's start", "is": "a minimum", "energy_eV": -0.33, "lengths_Å": {"Ru96–O70": 3.23, "O98–Si72": 3.04, "Ru96–O98": 1.69, "O70–Si72": 1.62}, "bonded_neighbours_Å": {"O70": "Si79 1.62, Si72 1.62", "Si72": "F92 1.56, F93 1.58, O60 1.60, O70 1.62", "Ru96": "O100 1.68, O99 1.68, O97 1.68, O98 1.69", "O98": "Ru96 1.69"}, "bader_charges_e": {"O70": -1.67, "Si72": 3.38, "Ru96": 2.44, "O98": -0.62, "sum over the atoms from the gas": 0.0}, "gap_eV": {"r²SCAN+rVV10": 3.02, "HSE06-D3(BJ)": 4.19}, "dipole_e_Å": -0.91}, {"state": "saddle 1", "is": "a saddle", "energy_eV": 1.62, "lengths_Å": {"Ru96–O70": 2.07, "O98–Si72": 1.68, "Ru96–O98": 1.92, "O70–Si72": 2.19}, "angles_deg": {"O98–Ru96–O70": 70, "Si72–O70–Ru96": 90, "Ru96–O98–Si72": 114, "O70–Si72–O98": 71}, "imaginary_wavenumber_per_cm": 104, "bonded_neighbours_Å": {"O70": "Si79 1.63, Si72 2.19, Ru96 2.07", "Si72": "F92 1.57, F93 1.59, O60 1.63, O98 1.68, O70 2.19", "Ru96": "O97 1.67, O100 1.67, O99 1.69, O98 1.92, O70 2.07", "O98": "Si72 1.68, Ru96 1.92"}, "bader_charges_e": {"O70": -1.37, "Si72": 3.36, "Ru96": 2.43, "O98": -1.2, "sum over the atoms from the gas": -0.3}, "gap_eV": {"r²SCAN+rVV10": 1.91, "HSE06-D3(BJ)": 3.03}, "dipole_e_Å": -0.72}, {"state": "intermediate 1", "is": "a minimum", "energy_eV": 1.47, "lengths_Å": {"Ru96–O70": 1.97, "O98–Si72": 1.62, "Ru96–O98": 1.96, "O70–Si72": 2.97}}, {"state": "saddle 2", "is": "a saddle", "energy_eV": 1.81, "lengths_Å": {"Ru96–O70": 1.9, "O98–Si72": 1.62, "Ru96–O98": 2.13, "O70–Si72": 3.08}, "angles_deg": {"O98–Ru96–O70": 71, "Si72–O70–Ru96": 78, "Ru96–O98–Si72": 121, "O70–Si72–O98": 48}, "imaginary_wavenumber_per_cm": 181, "bonded_neighbours_Å": {"O70": "Si79 1.68, Ru96 1.90", "Si72": "F92 1.57, F93 1.58, O60 1.60, O98 1.62", "Ru96": "O100 1.67, O97 1.67, O99 1.68, O70 1.90, O98 2.13", "O98": "Si72 1.62, Ru96 2.13"}, "bader_charges_e": {"O70": -1.16, "Si72": 3.36, "Ru96": 2.45, "O98": -1.43, "sum over the atoms from the gas": -0.49}, "gap_eV": {"r²SCAN+rVV10": 1.62, "HSE06-D3(BJ)": 2.67}, "dipole_e_Å": -0.65}, {"state": "the path's end", "is": "a minimum", "energy_eV": -0.34, "lengths_Å": {"Ru96–O70": 1.68, "O98–Si72": 1.62, "Ru96–O98": 3.35, "O70–Si72": 4.11}, "bonded_neighbours_Å": {"O70": "Ru96 1.68", "Si72": "F92 1.56, F93 1.58, O60 1.60, O98 1.62", "Ru96": "O99 1.68, O100 1.68, O97 1.68, O70 1.68", "O98": "Si79 1.62, Si72 1.62"}, "bader_charges_e": {"O70": -0.62, "Si72": 3.38, "Ru96": 2.43, "O98": -1.67, "sum over the atoms from the gas": -1.06}, "gap_eV": {"r²SCAN+rVV10": 3.01, "HSE06-D3(BJ)": 4.18}, "dipole_e_Å": -0.89, "other_bonds_since_the_reactants": "Si79–O98 formed, and O70–Si79 parted"}], "vibrations_at_its_top": {"method": "r²SCAN+rVV10, harmonic, with imaginary wavenumbers written as negative", "moving_atoms": "FO5RuSi2", "zero_point_energy_less_the_reactants_eV": 0.01, "wavenumbers_per_cm": [997, 975, 968, 927, 879, 834, 727, 711, 672, 601, 543, 476, 417, 403, 386, 372, 342, 288, 259, 235, 196, 172, 133, 76, 56, 33, -148]}, "positions_Å": {"saddle 2": "O60 8.04 5.90 12.95; O70 10.82 6.04 16.59; Si72 8.64 5.75 14.43; Si79 11.75 6.24 15.21; F92 7.44 5.60 15.42; F93 9.47 4.40 14.51; Ru96 9.81 7.62 16.85; O97 9.71 9.12 16.11; O98 9.61 6.98 14.83; O99 10.66 7.95 18.26; O100 8.27 7.18 17.31", "the path's end": "O60 7.98 5.92 13.02; O70 10.06 7.58 17.80; Si72 8.54 5.66 14.50; Si79 11.29 6.49 14.90; F92 7.37 5.71 15.53; F93 9.21 4.23 14.55; Ru96 9.08 8.89 17.40; O97 9.84 9.82 16.22; O98 9.69 6.71 14.92; O99 8.82 9.84 18.76; O100 7.60 8.34 16.82"}, "notes_on_the_results": {"doubts": ["Its product is a neutral RuO₄ with no bond to the face, which could desorb. That wasn't calculated, so its rate isn't that of anything's staying, and leaves out any escape before that product falls back.", "By the path's end, O70–Si79 parted too. The energies include that."]}}, {"sort": "addition of its Ru=O across a bond of the face's Si", "equation": "RuO₄ → RuO₄*, with its Ru=O added across a bond of the face's Si, which opens", "reacting_bonds": {"where_the_path's_search_began": "with the molecule's Ru brought to an O atom bonded to two Si, and its O to a Si atom bonded to four O, across the bond between those", "bonds_to_form": ["Ru96–O80", "O98–Si75"], "bonds_to_break": ["O80–Si75"]}, "outcome": "One saddle was found on the path.", "doubts": ["Some of these results are doubtful; see the notes after them."], "values": [{"quantity": "barrier, from the bound molecule to the highest saddle", "eV": {"r²SCAN+rVV10": 1.03, "HSE06-D3(BJ)": 1.22, "optB88-vdW": 1.08, "rev-vdW-DF2": 1.01, "ωB97M-V": 1.19}, "agreement": "The slab's 5 methods with dispersion span 0.21 eV, or 20% of r²SCAN+rVV10's value."}, {"quantity": "energy of the highest saddle, from the reactants apart", "eV": {"r²SCAN+rVV10": 0.52, "HSE06-D3(BJ)": 0.61, "optB88-vdW": 0.48, "rev-vdW-DF2": 0.61, "ωB97M-V": 0.69}, "agreement": "The slab's 5 methods with dispersion agree on the sign, and span 0.21 eV, or 40% of r²SCAN+rVV10's value."}, {"quantity": "reaction energy with all the products on the surface, from the reactants apart", "eV": {"r²SCAN+rVV10": 0.51, "HSE06-D3(BJ)": 0.61, "optB88-vdW": 0.48, "rev-vdW-DF2": 0.61, "ωB97M-V": 0.69}, "agreement": "The slab's 5 methods with dispersion agree on the sign, and span 0.21 eV, or 41% of r²SCAN+rVV10's value."}], "notes": ["HSE06-D3(BJ)'s values are less sure, since the program warned of the saddle (dispersion reference change).", "In ωB97M-V the atoms' moments differ much from r²SCAN+rVV10's in the saddle and the path's end."], "states": [{"state": "the saddle", "is": "a saddle", "energy_eV": 0.52, "lengths_Å": {"Ru96–O80": 2.04, "O98–Si75": 1.68, "O80–Si75": 2.2}, "angles_deg": {"Si75–O80–Ru96": 94, "O80–Si75–O98": 71}, "imaginary_wavenumber_per_cm": 25, "bonded_neighbours_Å": {"Si75": "O64 1.63, O73 1.63, O89 1.65, O98 1.68, O80 2.20", "O80": "Si79 1.63, Si75 2.20, Ru96 2.04", "Ru96": "O99 1.67, O100 1.68, O97 1.69, O98 1.88, O80 2.04", "O98": "Si75 1.68, Ru96 1.88"}, "bader_charges_e": {"Si75": 3.35, "O80": -1.4, "Ru96": 2.46, "O98": -1.16, "sum over the atoms from the gas": -0.28}, "gap_eV": {"r²SCAN+rVV10": 1.8, "HSE06-D3(BJ)": 2.94}, "dipole_e_Å": -0.68}, {"state": "the path's end", "is": "a minimum", "energy_eV": 0.51, "lengths_Å": {"Ru96–O80": 1.99, "O98–Si75": 1.65, "O80–Si75": 2.42}, "bonded_neighbours_Å": {"Si75": "O73 1.62, O64 1.63, O89 1.65, O98 1.65", "O80": "Si79 1.62, Ru96 1.99", "Ru96": "O99 1.67, O100 1.68, O97 1.69, O98 1.90, O80 1.99", "O98": "Si75 1.65, Ru96 1.90"}, "bader_charges_e": {"Si75": 3.35, "O80": -1.35, "Ru96": 2.47, "O98": -1.2, "sum over the atoms from the gas": -0.33}, "gap_eV": {"r²SCAN+rVV10": 1.99, "HSE06-D3(BJ)": 3.15}, "dipole_e_Å": -0.74}], "notes_on_the_results": {"doubts": ["Its product is only a shoulder just past the saddle, and no settled form of it was found.", "Its top has no imaginary vibration among the atoms that were moved, so it's very flat, or needs more of the face to move.", "The path's start lies 0.48 eV above the reactants apart. No path up to it was converged, so a higher saddle may lie there."]}}, {"sort": "insertion of its Ru=O into the face's bond to F", "equation": "F* + RuO₄ → RuO₄F*, bound by one of its O in the place of that F", "reacting_bonds": {"where_the_path's_search_began": "at a F atom bonded to one Si", "bonds_to_form": ["Ru96–F92", "O98–Si72"], "bonds_to_break": ["F92–Si72"]}, "outcome": "One saddle was found on the path.", "doubts": ["Some of these results are doubtful; see the notes after them."], "values": [{"quantity": "barrier, from the bound molecule to the highest saddle", "eV": {"r²SCAN+rVV10": 1.51, "HSE06-D3(BJ)": 1.75, "optB88-vdW": 1.56, "rev-vdW-DF2": 1.54, "ωB97M-V": 1.67}, "agreement": "The slab's 5 methods with dispersion span 0.24 eV, or 16% of r²SCAN+rVV10's value."}, {"quantity": "energy of the highest saddle, from the reactants apart", "eV": {"r²SCAN+rVV10": 0.99, "HSE06-D3(BJ)": 1.14, "optB88-vdW": 0.96, "rev-vdW-DF2": 1.14, "ωB97M-V": 1.17}, "agreement": "The slab's 5 methods with dispersion agree on the sign, and span 0.21 eV, or 21% of r²SCAN+rVV10's value."}, {"quantity": "reaction energy with all the products on the surface, from the reactants apart", "eV": {"r²SCAN+rVV10": 0.97, "HSE06-D3(BJ)": 1.12, "optB88-vdW": 0.92, "rev-vdW-DF2": 1.12, "ωB97M-V": 1.16}, "agreement": "The slab's 5 methods with dispersion agree on the sign, and span 0.24 eV, or 25% of r²SCAN+rVV10's value."}], "notes": ["In ωB97M-V the atoms' moments differ much from r²SCAN+rVV10's in the saddle and the path's end."], "states": [{"state": "the saddle", "is": "a saddle", "energy_eV": 0.99, "lengths_Å": {"Ru96–F92": 1.94, "O98–Si72": 1.63, "F92–Si72": 2.57}, "angles_deg": {"Si72–F92–Ru96": 89, "F92–Si72–O98": 63}, "imaginary_wavenumber_per_cm": 27, "bonded_neighbours_Å": {"Si72": "F93 1.59, O60 1.61, O70 1.62, O98 1.63", "F92": "Ru96 1.94", "Ru96": "O100 1.67, O99 1.67, O97 1.68, O98 1.91, F92 1.94", "O98": "Si72 1.63, Ru96 1.91"}, "bader_charges_e": {"Si72": 3.36, "F92": -0.58, "Ru96": 2.51, "O98": -1.23, "sum over the atoms from the gas": -0.27}, "gap_eV": {"r²SCAN+rVV10": 1.8, "HSE06-D3(BJ)": 3.01}, "dipole_e_Å": -0.7}, {"state": "the path's end", "is": "a minimum", "energy_eV": 0.97, "lengths_Å": {"Ru96–F92": 1.92, "O98–Si72": 1.62, "F92–Si72": 2.81}, "bonded_neighbours_Å": {"Si72": "F93 1.59, O60 1.61, O98 1.62, O70 1.62", "F92": "Ru96 1.92", "Ru96": "O99 1.67, O100 1.68, O97 1.69, O98 1.92, F92 1.92", "O98": "Si72 1.62, Ru96 1.92"}, "bader_charges_e": {"Si72": 3.36, "F92": -0.56, "Ru96": 2.51, "O98": -1.25, "sum over the atoms from the gas": -0.29}, "gap_eV": {"r²SCAN+rVV10": 1.89, "HSE06-D3(BJ)": 3.01}, "dipole_e_Å": -0.76}], "notes_on_the_results": {"doubts": ["Its product is only a shoulder just past the saddle, and no settled form of it was found.", "At the saddle none of the step's own bonds is clearly forming or breaking: each is either well beyond a bond's length or little changed by the unstable mode, in which O97 moves most. So it's either a very loose saddle or that of another motion on the way, such as a group's turning. Values that rest on it are this path's, and a better path may lie lower."]}}], "rates": {"about": "Rates are by transition-state theory, from each named method's energies on r²SCAN+rVV10's structures, with a value for each temperature. The spread is the range of the methods' logarithms. rev-vdW-DF2 and optB88-vdW are close kin, so their agreement shows little. Gases are ideal, with their translation, rigid rotation, symmetry number and spin. Calculated vibrations are r²SCAN+rVV10's harmonic ones, of the whole molecule and of the surface's light atoms that it engages. A small imaginary one counts as real, and any under 50 cm⁻¹ is raised to that. Estimated vibrations come from a rule of ours, which turns a gas's rigid motions into soft vibrations and is fitted to calculated ones, so their prefactors are only typical ones. On 919 calculated states, most of them outside that fit, it misses the free energy's thermal part by 12% on average (about 13-fold in a rate at 280 °C), and by far more with bulky ligands, so it's shifted to match a like calculated state where there is one. Every site is taken to cover 0.2 nm², to match the calculated one, to ignore its neighbours and to trap each molecule that strikes it while it's empty. Desorption follows from that by detailed balance. “At once” marks a constant over kT/h, about 10¹³ s⁻¹, where this theory fails and no spread is given. A reaction's rate is how fast an unreacted site is converted for good, if that were its only reaction. A product can fall back until its by-product leaves, or until a further step uses it up, which is assumed to take a second. Only the time that a site spends unreacted is counted, so a rate can exceed that step's. The rate includes the wait for a molecule, so it can't exceed the collisions, and methods that all reach that limit may still differ on the barrier. Tunnelling, other conformers and a weakly bound molecule's free gliding are left out, so the spread isn't the whole error. These are single steps on an ideal face, and not rates of growth.", "celsius": [150, 250, 350, 450], "gas_pressure_Pa": 10, "log10_collisions_with_a_site_per_second": [4.3, 4.3, 4.2, 4.2], "the_whole_molecule": {"vibrations": "calculated", "entropy_of_adsorption_J_per_mol_K_at_250_C_and_1_bar": -136, "desorption": {"log10_prefactor_per_second_at_250_C": 15.2, "arrhenius_activation_energy_eV_at_250_C": {"r²SCAN+rVV10": 0.4, "rev-vdW-DF2": 0.28, "optB88-vdW": 0.49, "HSE06-D3(BJ)": 0.5, "ωB97M-V": 0.39}, "log10_rate_constant_per_second": {"r²SCAN+rVV10": [10.4, 11.3, 11.9, 12.3], "rev-vdW-DF2": [11.7, 12.4, 12.8, 13.1], "optB88-vdW": [9.3, 10.5, 11.2, 11.7], "HSE06-D3(BJ)": [9.2, 10.4, 11.1, 11.7], "ωB97M-V": [10.5, 11.4, 12.0, 12.4], "spread": [2.5, 2.0, 1.7, 1.4]}}, "log10_share_of_sites_taken_if_it_did_not_react": {"r²SCAN+rVV10": [-6.1, -7.0, -7.7, -8.1], "rev-vdW-DF2": [-7.4, -8.2, -8.6, -8.9], "optB88-vdW": [-5.0, -6.2, -7.0, -7.5], "HSE06-D3(BJ)": [-4.9, -6.1, -6.9, -7.5], "ωB97M-V": [-6.2, -7.2, -7.8, -8.2], "spread": [2.5, 2.1, 1.7, 1.4]}}, "reactions": [{"equation": "RuO₄ → RuO₄, which only trades O with the face, and is left with no bond to it", "vibrations": "calculated and estimated", "over_its_transition_state_from_the_bound_molecule": {"log10_prefactor_per_second_at_250_C": 11.1, "arrhenius_activation_energy_eV_at_250_C": {"r²SCAN+rVV10": 2.31, "rev-vdW-DF2": 2.26, "optB88-vdW": 2.35, "HSE06-D3(BJ)": 2.65, "ωB97M-V": 2.45}, "log10_rate_constant_per_second": {"r²SCAN+rVV10": [-16.3, -11.1, -7.5, -4.9], "rev-vdW-DF2": [-15.8, -10.7, -7.2, -4.6], "optB88-vdW": [-16.8, -11.5, -7.8, -5.2], "HSE06-D3(BJ)": [-20.5, -14.4, -10.3, -7.3], "ωB97M-V": [-18.0, -12.5, -8.7, -5.9], "spread": [4.7, 3.7, 3.1, 2.7]}}, "log10_reverse_rate_constant_per_second": {"r²SCAN+rVV10": [-12.9, -8.0, -4.7, -2.3], "rev-vdW-DF2": [-12.5, -7.7, -4.5, -2.1], "optB88-vdW": [-12.7, -7.9, -4.6, -2.2], "HSE06-D3(BJ)": [-16.3, -10.8, -7.0, -4.3], "ωB97M-V": [-14.5, -9.3, -5.8, -3.3], "spread": [3.8, 3.1, 2.5, 2.2]}, "log10_chance_that_a_colliding_molecule_reacts_before_it_leaves": {"r²SCAN+rVV10": [-26.7, -22.4, -19.4, -17.2], "rev-vdW-DF2": [-27.5, -23.1, -20.0, -17.7], "optB88-vdW": [-26.2, -21.9, -19.0, -16.9], "HSE06-D3(BJ)": [-29.7, -24.8, -21.4, -19.0], "ωB97M-V": [-28.6, -23.9, -20.7, -18.3], "spread": [3.5, 2.9, 2.4, 2.1]}, "log10_rate_per_site_per_second_if_it_were_the_only_reaction": {"r²SCAN+rVV10": [-22.4, -18.1, -15.2, -13.1], "rev-vdW-DF2": [-23.2, -18.8, -15.8, -13.6], "optB88-vdW": [-21.9, -17.7, -14.8, -12.7], "HSE06-D3(BJ)": [-25.4, -20.5, -17.2, -14.8], "ωB97M-V": [-24.3, -19.6, -16.5, -14.1], "spread": [3.5, 2.8, 2.4, 2.1]}}, {"equation": "RuO₄ → RuO₄*, with its Ru=O added across a bond of the face's Si, which opens", "note": "By r²SCAN+rVV10 at 150 °C its product mostly falls back, so its rate rests on the assumed further step, and would be higher if that is quicker.", "vibrations": "calculated and estimated", "over_its_transition_state_from_the_bound_molecule": {"log10_prefactor_per_second_at_250_C": 11.1, "arrhenius_activation_energy_eV_at_250_C": {"r²SCAN+rVV10": 1.01, "rev-vdW-DF2": 0.99, "optB88-vdW": 1.06, "HSE06-D3(BJ)": 1.2, "ωB97M-V": 1.18}, "log10_rate_constant_per_second": {"r²SCAN+rVV10": [-0.9, 1.4, 3.0, 4.1], "rev-vdW-DF2": [-0.6, 1.6, 3.2, 4.3], "optB88-vdW": [-1.5, 0.9, 2.6, 3.8], "HSE06-D3(BJ)": [-3.2, -0.4, 1.4, 2.8], "ωB97M-V": [-2.9, -0.2, 1.6, 3.0], "spread": [2.6, 2.0, 1.8, 1.5]}}, "log10_reverse_rate_constant_per_second": {"r²SCAN+rVV10": [12.6, 12.6, 12.6, 12.6], "rev-vdW-DF2": [12.7, 12.7, 12.7, 12.7], "optB88-vdW": [12.6, 12.6, 12.6, 12.6], "HSE06-D3(BJ)": [12.7, 12.7, 12.6, 12.6], "ωB97M-V": [12.7, 12.6, 12.6, 12.6], "spread": [0.1, 0.1, 0.1, 0.1]}, "log10_rate_of_first_reaching_its_product_per_site_per_second": {"r²SCAN+rVV10": [-6.9, -5.6, -4.7, -4.0], "rev-vdW-DF2": [-8.1, -6.5, -5.5, -4.7], "optB88-vdW": [-6.5, -5.3, -4.4, -3.8], "HSE06-D3(BJ)": [-8.1, -6.6, -5.5, -4.7], "ωB97M-V": [-9.1, -7.3, -6.1, -5.3], "spread": [2.6, 2.0, 1.7, 1.5]}, "log10_rate_per_site_per_second_if_it_were_the_only_reaction": {"r²SCAN+rVV10": [-19.6, -18.2, -17.3, -16.6], "rev-vdW-DF2": [-20.8, -19.2, -18.2, -17.3], "optB88-vdW": [-19.2, -17.9, -17.0, -16.4], "HSE06-D3(BJ)": [-20.8, -19.2, -18.1, -17.3], "ωB97M-V": [-21.7, -20.0, -18.8, -17.9], "spread": [2.5, 2.1, 1.8, 1.5]}}, {"equation": "F* + RuO₄ → RuO₄F*, bound by one of its O in the place of that F", "note": "By r²SCAN+rVV10 at 150 °C its product mostly falls back, so its rate rests on the assumed further step, and would be higher if that is quicker.", "vibrations": "calculated and estimated", "over_its_transition_state_from_the_bound_molecule": {"log10_prefactor_per_second_at_250_C": 11.1, "log10_rate_constant_per_second": {"r²SCAN+rVV10": [-6.6, -3.2, -0.9, 0.8], "rev-vdW-DF2": [-7.0, -3.5, -1.2, 0.5], "optB88-vdW": [-7.2, -3.7, -1.3, 0.4], "HSE06-D3(BJ)": [-9.5, -5.6, -2.9, -0.9], "ωB97M-V": [-8.5, -4.8, -2.2, -0.4], "spread": [2.9, 2.4, 2.0, 1.7]}}, "log10_rate_per_site_per_second_if_it_were_the_only_reaction": {"r²SCAN+rVV10": [-25.0, -22.7, -21.0, -19.8], "rev-vdW-DF2": [-26.8, -24.1, -22.2, -20.9], "optB88-vdW": [-24.5, -22.2, -20.6, -19.5], "HSE06-D3(BJ)": [-26.9, -24.1, -22.3, -20.9], "ωB97M-V": [-27.4, -24.5, -22.6, -21.2], "spread": [2.9, 2.3, 2.0, 1.7]}}]}, "notes_on_the_results": {"doubts": ["This is one patch of 1.5 nm² of one glass, whose sites differ from each other and from other patches'. It has strained small rings, and hollows about 5 Å deep. Its highest filled level lies at its back."]}, "run_times": ["placing of the adsorbate's starts, by geometry alone: 2 s on 4 vCPUs (Intel Xeon).", "relaxations with a learned potential, and not DFT, 2 runs (100 atoms): 2 to 30 s each on one shared H100.", "anneals by molecular dynamics, and relaxations with a learned potential, and not DFT, 4 runs (100 atoms): 42 to 52 s each on one shared H100.", "search for poses with the learned potential PET-MAD-S 1.6.0 and D3 (100 atoms): 1,162 s on 16 vCPUs (AMD EPYC).", "r²SCAN+rVV10 relaxation, with the learned potential PET-MAD choosing the steps, 13 runs (95 to 100 atoms): 37 to 210 s each on 16 vCPUs (AMD EPYC, Intel Xeon).", "r²SCAN+rVV10 single point, with a search for lower electronic states, 19 runs (95 to 100 atoms): 40 to 318 s each on 16 vCPUs (AMD EPYC, Intel Xeon).", "r²SCAN+rVV10 relaxation of a molecule in the DFT code, with the learned potential PET-MAD choosing the steps (5 atoms): 20 s on 8 vCPUs (AMD EPYC).", "r²SCAN+rVV10 single point of a molecule in the DFT code, with a search for lower electronic states (5 atoms): 37 s on 8 vCPUs (AMD EPYC).", "search for the step's paths with the learned potential PET-MAD and D3(BJ), 3 runs (100 atoms): 2,905 to 5,805 s each on 16 vCPUs (AMD EPYC, Intel Xeon).", "first guesses at the step's saddles with the learned potential PET-MAD and D3(BJ), 3 runs (100 atoms): 282 to 507 s each on 16 vCPUs (AMD EPYC).", "searches for saddles and their ends with a learned potential, and not DFT, 9 runs (100 atoms): 36 to 243 s each on one shared H100.", "turning groups about their bonds, with no energies, 3 runs: 2 s each on 4 vCPUs (AMD EPYC).", "checks of the proposed structures with the learned potential PET-MAD and D3(BJ), 3 runs (100 atoms): 136 to 397 s each on 8 vCPUs (AMD EPYC).", "r²SCAN+rVV10 search for saddles and their ends in the DFT code, with the learned potential PET-MAD choosing the steps, 3 runs (100 atoms): 1,363 to 2,140 s each on 32 vCPUs (AMD EPYC, Intel Xeon).", "rev-vdW-DF2 single point of a molecule in the DFT code, with a search for lower electronic states (5 atoms): 24 s on 8 vCPUs (Intel Xeon).", "optB88-vdW single point of a molecule in the DFT code, with a search for lower electronic states (5 atoms): 24 s on 8 vCPUs (Intel Xeon).", "HSE06-D3(BJ) single point of a molecule in the DFT code, with a search for lower electronic states (5 atoms): 30 s on 8 vCPUs (Intel Xeon).", "ωB97M-V single point of a molecule in the DFT code, with a search for lower electronic states (5 atoms): 132 s on 8 vCPUs (Intel Xeon).", "rev-vdW-DF2 single point, with a search for lower electronic states, 2 runs (95 to 100 atoms): 41 to 110 s each on 16 vCPUs (AMD EPYC, Intel Xeon).", "optB88-vdW single point, with a search for lower electronic states, 2 runs (95 to 100 atoms): 39 to 40 s each on 16 vCPUs (AMD EPYC).", "HSE06-D3(BJ) single point, with a search for lower electronic states (95 atoms): 12 s on one H200.", "ωB97M-V single point, with a search for lower electronic states (95 atoms): 25 s on one H200.", "rev-vdW-DF2 single points on 3 structures in the DFT code, with a search for lower electronic states, 2 runs (100 atoms): 388 to 516 s each on 16 vCPUs (Intel Xeon).", "optB88-vdW single points on 3 structures in the DFT code, with a search for lower electronic states, 2 runs (100 atoms): 380 to 535 s each on 16 vCPUs (Intel Xeon).", "HSE06-D3(BJ) single points on 3 structures in the DFT code, with a search for lower electronic states, 2 runs (100 atoms): 3,250 to 3,991 s each on 16 vCPUs (Intel Xeon).", "ωB97M-V single points on 3 structures in the DFT code, with a search for lower electronic states, 2 runs (100 atoms): 8,066 to 10,172 s each on 16 vCPUs (Intel Xeon).", "rev-vdW-DF2 single points on 4 structures in the DFT code, with a search for lower electronic states (100 atoms): 523 s on 16 vCPUs (Intel Xeon).", "optB88-vdW single points on 4 structures in the DFT code, with a search for lower electronic states (100 atoms): 338 s on 16 vCPUs (Intel Xeon).", "HSE06-D3(BJ) single points on 4 structures in the DFT code, with a search for lower electronic states (100 atoms): 3,497 s on 16 vCPUs (Intel Xeon).", "ωB97M-V single points on 4 structures in the DFT code, with a search for lower electronic states (100 atoms): 8,819 s on 16 vCPUs (Intel Xeon).", "r²SCAN+rVV10 force constants by finite differences in the DFT code, 7 runs (95 to 100 atoms): 159 to 1,150 s each on 16 vCPUs (AMD EPYC, Intel Xeon).", "r²SCAN+rVV10 force constants by finite differences in the DFT code (5 atoms): 130 s on 8 vCPUs (Intel Xeon).", "HSE06-D3(BJ) single point, with a search for lower electronic states (100 atoms): 197 s on 16 vCPUs (AMD EPYC).", "ωB97M-V single point, with a search for lower electronic states (100 atoms): 820 s on 16 vCPUs (Intel Xeon)."]}